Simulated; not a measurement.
{"material": "amorphous In₄₁Sn₃₆Ga₂₃ oxide", "nominal_atomic_percent": {"Ga": 8.58, "In": 15.3, "O": 62.69, "Sn": 13.43}, "how_its_cells_were_made": "The learned potential PET-MAD-S 1.6 cooled 6 melts of about 100 atoms (starting temperature 3600 to 4000 K) at 80 to 250 K/ps, with its pressure corrected to DFT's, to 45% of their starting temperature, and then to 300 K in a few ps. VASP, in r²SCAN+rVV10 without spin, then relaxed each glass's atoms and volume at 0 K. Springs kept the hot anions from pairing. So fast a quench leaves more disorder than a real glass has, and the composition may really crystallise or unmix.", "cell": "Number 2 of 6. One cell's values scatter about the glass's.", "atoms_in_the_cell": {"Ga": 8, "In": 16, "O": 64, "Sn": 14}, "structure": {"method": "A learned potential's quench, last relaxed in r²SCAN+rVV10 by our DFT code.", "cubic_cell_side_angstrom": 10.989, "positions_angstrom": {"Ga": [[2.44, 6.78, 8.7], [0.11, 0.22, 8.21], [2.19, 2.09, 1.72], [5.3, 8.43, 2.31], [4.71, 6.71, 0.18], [7.47, 4.95, 10.06], [9.33, 0.55, 5.45], [6.36, 2.4, 9.48]], "In": [[8.96, 8.61, 3.36], [3.48, 1.44, 7.97], [4.9, 9.09, 8.71], [5.19, 4.47, 7.48], [1.72, 7.01, 1.03], [5.11, 0.32, 0.5], [6.43, 0.3, 7.01], [7.27, 7.96, 6.62], [2.25, 10.2, 9.98], [6.75, 2.86, 1.79], [6.93, 5.92, 3.27], [1.93, 4.43, 6.68], [4.52, 2.56, 4.64], [3.87, 4.95, 2.94], [1.14, 1.46, 5.3], [7.4, 8.18, 10.99]], "O": [[6.47, 6.97, 1.51], [9.18, 8.28, 1.35], [6.02, 3.41, 5.85], [7.78, 10.5, 5.59], [1.72, 0.86, 8.76], [3.21, 2.89, 3.05], [6.84, 9.16, 3.3], [7.71, 1.99, 3.82], [9.28, 7.14, 7.19], [0.42, 2.94, 7.05], [5.34, 0.56, 5.01], [4.64, 5.01, 0.97], [1.11, 8.59, 2.95], [1.06, 0.89, 2.69], [2.16, 6.04, 2.86], [4.09, 9.59, 3.24], [5.88, 4.06, 3.23], [8.38, 1.63, 1.2], [4.2, 10.88, 9.67], [9.15, 10.72, 3.48], [5.55, 1.96, 7.91], [10.32, 0.04, 0.72], [0.59, 5.48, 5.29], [5.79, 1.05, 2.33], [5.27, 2.51, 0.02], [8.62, 4.77, 4.06], [2.92, 8.5, 8.86], [3.63, 4.82, 5.17], [2.29, 10.81, 4.62], [7.94, 7.19, 4.74], [8.03, 4.43, 0.81], [8.48, 1.88, 6.65], [10.85, 0.07, 6.41], [0.26, 9.74, 9.24], [6.15, 6.12, 6.59], [8.72, 9.54, 10.07], [2.19, 3.18, 0.29], [8.37, 6.51, 9.81], [10.39, 7.67, 4.57], [5.69, 7.44, 9.81], [7.92, 3.36, 9.14], [10.27, 1.89, 4.44], [8.94, 4.49, 6.68], [3.04, 0.43, 1.15], [6.81, 9.45, 7.99], [3.43, 3.55, 8.5], [3.75, 7.82, 1.24], [5.94, 9.48, 0.8], [1.47, 9.22, 0.66], [9.83, 1.32, 9.04], [2.95, 5.98, 10.32], [6.89, 0.69, 9.92], [5.26, 8.52, 5.92], [10.85, 2.91, 1.63], [5.73, 4.57, 9.51], [0.24, 7.34, 10.24], [10.24, 4.45, 9.59], [2.77, 7.93, 5.39], [2.88, 2.35, 6.05], [0.95, 5.98, 7.96], [3.55, 5.99, 7.42], [4.18, 10.59, 7.12], [10.91, 5.96, 1.49], [5.01, 6.75, 3.68]], "Sn": [[4.41, 6.7, 5.63], [6.89, 0.1, 3.71], [3.77, 3.99, 10.47], [10.05, 1.26, 2.43], [9.66, 3.08, 8.03], [1.31, 7.13, 4.27], [2.23, 10.15, 2.55], [9.6, 6.04, 5.46], [10.5, 9.07, 0.04], [10.18, 6.42, 8.85], [8.73, 0.51, 10.54], [10.11, 4.43, 0.7], [3.91, 9.86, 5.27], [7.92, 3.32, 5.28]]}}, "density": {"method": "The volume that VASP's r²SCAN+rVV10 gave after the learned potential's quench.", "known_error": "It was 4% from the measured density (root mean square) in 45 oxide glasses and dense films.", "g_per_cm3": 6.36}, "thermal_conductivity": {"method": "Calculated by the harmonic theory of Allen and Feldman, in r²SCAN+rVV10 without spin, by our plane-wave PAW DFT code. That relaxed the cell's atoms again at its volume, to 0.003 eV/Å, and found its force constants by perturbation theory, at 500 eV and Γ. They were interpolated to 4×4×4 wavevectors, with the long-ranged forces of the Born charges. A mode's diffusivity sums its couplings to the others by the heat flux, and we gave that sum's delta function a Gaussian's standard deviation of 1 meV, which is four spacings of the lower half of the modes. The modes have Bose–Einstein statistics, and the structure is frozen at every temperature. Anharmonicity, the long free paths of sound waves, any electrons' heat and a film's interfaces are left out.", "known_error": "It usually reads low, and it failed its check on films. For about 55 bulk oxide glasses at room temperature, it gave a median 0.8 of the measured value, and 0.65 to 1.1 for eight in ten. About a quarter of those were measured as diffusivities, which we multiplied by our own heat capacities. For 19 oxide and nitride films the median was 0.8 too, but that range was 0.5 to 1.6, and it predicted the changes between one laboratory's films no better than assuming none. In–Zn and In–Ga–Zn oxides read 0.45 to 0.75, and no oxide of Hf or Zr could be checked. Other temperatures are nearly unchecked, and the cold values can be much lower still, as Si₃N₄'s was at 100 K.", "at_300_k_w_per_m_k": 0.741, "along_x_y_and_z_at_300_k_w_per_m_k": [0.767, 0.749, 0.707], "by_temperature_w_per_m_k": {"100 K": 0.411, "150 K": 0.542, "200 K": 0.633, "250 K": 0.696, "300 K": 0.741, "400 K": 0.795, "500 K": 0.825, "600 K": 0.843}}, "dielectric_response": {"method": "Perturbation theory in r²SCAN+rVV10 by our DFT code, on a shifted 2×2×2 mesh, with the ions' part from the harmonic modes at Γ. One soft mode can dominate that part in a cell.", "known_error": "These weren't themselves checked against measurements. In 356 oxide cells both constants were a median 2% above those of a method in VASP, whose static constant erred by about 25% against measured oxides. That one was 1.6 to 1.8 times too high for five of nine films with much La or Zr, and only 0.4 to 0.6 of the four highest measured constants, those of Nb₂O₅, SrTa₂O₆, LaLuO₃ and a bismuth borate.", "electronic_dielectric_constant": 4.2, "static_dielectric_constant": 14.4, "mean_born_charges_e": {"Ga": 2.96, "In": 3.34, "O": -2.07, "Sn": 3.97}}, "notes_on_the_results": {"remarks": ["1 of the 6 melts showed Bragg peaks at first, and ended amorphous only when cooled again, faster."]}, "run_times": ["r²SCAN+rVV10 relaxation, perturbation theory with a field and Allen–Feldman sums in our DFT code (102 atoms): 717 s on 16 vCPUs (AMD EPYC)."]}